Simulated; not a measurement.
{"series": "In on Cd in wurtzite CdS", "what_changes": "the dopant's concentration, and with it the shape of its ordered array", "about": "These values are gathered from the members' own records, and the series may have further members that aren't given here. A pair of members is compared in the methods that have both. The methods disagree on it if two put it in opposite orders, each by more than any stated margin, and it's otherwise too close to tell if one is within that margin. Signs are counted likewise. A percentage is null where the mean size is within the margin. Agreement between methods doesn't show that they're right.", "quantities": [{"quantity": "free electrons for each dopant, with holes negative", "methods_and_checks": ["Plane-wave PAW calculations in VASP 6.6.1 (our patched build) of ordered supercells with the undoped lattice, on r²SCAN's structures (with rVV10 in a layered host), with no spin–orbit coupling. Our own script unfolds their bands onto the host's."], "members": [{"member": "1.39% of the Cd sites (2.8×10²⁰ cm⁻³)", "r²SCAN": 1.0, "TASK": 1.0, "LAK": 1.0}, {"member": "2.78% of the Cd sites (5.5×10²⁰ cm⁻³)", "note": "In TASK it mixes so much with the band that its mass is rough.", "HSE06": 1.0, "r²SCAN": 1.0, "TASK": 1.0, "LAK": 1.0}, {"member": "6.25% of the Cd sites (1.2×10²¹ cm⁻³)", "note": "In HSE06 it has a moment. In TASK its carriers are neither clearly free nor clearly bound. In HSE06, r²SCAN and LAK its effect on the Fermi level is uncertain. In TASK a band edge isn't well defined. In HSE06, r²SCAN and LAK it mixes so much with the band that its mass is rough.", "HSE06": 1.0, "r²SCAN": 1.0, "LAK": 1.0}], "agreement": {"margin": 0.15, "all methods": {"on_each_member's_sign": {"agree": 3, "disagree": 0}, "on_each_pair's_order": {"agree": 0, "disagree": 0, "too_close_to_tell": 3}}, "LAK against r²SCAN": {"on_each_member's_sign": {"agree": 3, "disagree": 0}, "on_each_pair's_order": {"agree": 0, "disagree": 0, "too_close_to_tell": 3}, "mean_difference": 0.0, "mean_absolute_difference_as_percent_of_the_mean_size": 0.0, "mean_absolute_difference_in_changes_between_members_as_percent_of_their_mean_size": null}, "TASK against r²SCAN": {"on_each_member's_sign": {"agree": 2, "disagree": 0}, "on_each_pair's_order": {"agree": 0, "disagree": 0, "too_close_to_tell": 1}, "mean_difference": 0.0, "mean_absolute_difference_as_percent_of_the_mean_size": 0.0, "mean_absolute_difference_in_changes_between_members_as_percent_of_their_mean_size": null}, "HSE06 against r²SCAN": {"on_each_member's_sign": {"agree": 2, "disagree": 0}, "on_each_pair's_order": {"agree": 0, "disagree": 0, "too_close_to_tell": 1}, "mean_difference": 0.0, "mean_absolute_difference_as_percent_of_the_mean_size": 0.0, "mean_absolute_difference_in_changes_between_members_as_percent_of_their_mean_size": null}}}, {"quantity": "the change in the gap between the host's band edges, at the undoped lattice, in eV", "methods_and_checks": ["Plane-wave PAW calculations in VASP 6.6.1 (our patched build) of ordered supercells with the undoped lattice, on r²SCAN's structures (with rVV10 in a layered host), with no spin–orbit coupling. Our own script unfolds their bands onto the host's. None of these functionals has the carriers' dynamical screening, which narrows a real doped crystal's gap, and only the hybrid has part of their exchange. The gap's narrowing by carriers missed our check: for Si in β-Ga₂O₃ and Zn in GaAs, HSE06 gave only about 12% of that inferred from measurements, and the meta-GGAs about 5%. For 11 isovalent dopants in tetrahedral hosts and In₂O₃, HSE06's change of gap, with the lattice free, always had the measured sign, and a median error of 0.02 eV, or 18% (15 to 34% in the meta-GGAs). It missed our check on the differences between one host's dopants. The array's shape matters. For 147 dopants in two shapes of cell, scaled to one concentration, r²SCAN's change of gap differed by a median of 0.012 eV (28% of it), and for one in ten by over 0.04 eV, or more than its own size. The edges are the host's own, at Γ and at Γ, and each is the mean of any states that the dopant splits, at one k-point of the cell. Its own states, a split-off one or another valley may lie further into the gap."], "members": [{"member": "1.39% of the Cd sites (2.8×10²⁰ cm⁻³)", "r²SCAN": -0.037, "TASK": -0.069, "LAK": -0.034}, {"member": "2.78% of the Cd sites (5.5×10²⁰ cm⁻³)", "note": "In TASK it mixes so much with the band that its mass is rough.", "HSE06": -0.122, "r²SCAN": -0.072, "TASK": -0.122, "LAK": -0.065}, {"member": "6.25% of the Cd sites (1.2×10²¹ cm⁻³)", "note": "In HSE06 it has a moment. In TASK its carriers are neither clearly free nor clearly bound. In HSE06, r²SCAN and LAK its effect on the Fermi level is uncertain. In TASK a band edge isn't well defined. In HSE06, r²SCAN and LAK it mixes so much with the band that its mass is rough.", "HSE06": -0.282, "r²SCAN": -0.179, "LAK": -0.166}], "agreement": {"margin": 0.01, "all methods": {"on_each_member's_sign": {"agree": 3, "disagree": 0}, "on_each_pair's_order": {"agree": 3, "disagree": 0}}, "LAK against r²SCAN": {"on_each_member's_sign": {"agree": 3, "disagree": 0}, "on_each_pair's_order": {"agree": 3, "disagree": 0}, "mean_difference": 0.00767, "mean_absolute_difference_as_percent_of_the_mean_size": 8.0, "mean_absolute_difference_in_changes_between_members_as_percent_of_their_mean_size": 7.0}, "TASK against r²SCAN": {"on_each_member's_sign": {"agree": 2, "disagree": 0}, "on_each_pair's_order": {"agree": 1, "disagree": 0}, "mean_difference": -0.041, "mean_absolute_difference_as_percent_of_the_mean_size": 75.2, "mean_absolute_difference_in_changes_between_members_as_percent_of_their_mean_size": 51.4}, "HSE06 against r²SCAN": {"on_each_member's_sign": {"agree": 2, "disagree": 0}, "on_each_pair's_order": {"agree": 1, "disagree": 0}, "mean_difference": -0.0765, "mean_absolute_difference_as_percent_of_the_mean_size": 61.0, "mean_absolute_difference_in_changes_between_members_as_percent_of_their_mean_size": 49.5}}}, {"quantity": "the change in the gap once the lattice is free, in eV", "methods_and_checks": ["Plane-wave PAW calculations in VASP 6.6.1 (our patched build) of ordered supercells with the undoped lattice, on r²SCAN's structures (with rVV10 in a layered host), with no spin–orbit coupling. Our own script unfolds their bands onto the host's. None of these functionals has the carriers' dynamical screening, which narrows a real doped crystal's gap, and only the hybrid has part of their exchange. The gap's narrowing by carriers missed our check: for Si in β-Ga₂O₃ and Zn in GaAs, HSE06 gave only about 12% of that inferred from measurements, and the meta-GGAs about 5%. For 11 isovalent dopants in tetrahedral hosts and In₂O₃, HSE06's change of gap, with the lattice free, always had the measured sign, and a median error of 0.02 eV, or 18% (15 to 34% in the meta-GGAs). It missed our check on the differences between one host's dopants. The array's shape matters. For 147 dopants in two shapes of cell, scaled to one concentration, r²SCAN's change of gap differed by a median of 0.012 eV (28% of it), and for one in ten by over 0.04 eV, or more than its own size. The edges are the host's own, at Γ and at Γ, and each is the mean of any states that the dopant splits, at one k-point of the cell. Its own states, a split-off one or another valley may lie further into the gap. To that is added the undoped host's change of gap, in r²SCAN, under the strain that would free the doped cell."], "members": [{"member": "1.39% of the Cd sites (2.8×10²⁰ cm⁻³)", "r²SCAN": -0.045, "TASK": -0.078, "LAK": -0.042}, {"member": "2.78% of the Cd sites (5.5×10²⁰ cm⁻³)", "note": "In TASK it mixes so much with the band that its mass is rough.", "HSE06": -0.137, "r²SCAN": -0.088, "TASK": -0.137, "LAK": -0.081}, {"member": "6.25% of the Cd sites (1.2×10²¹ cm⁻³)", "note": "In HSE06 it has a moment. In TASK its carriers are neither clearly free nor clearly bound. In HSE06, r²SCAN and LAK its effect on the Fermi level is uncertain. In TASK a band edge isn't well defined. In HSE06, r²SCAN and LAK it mixes so much with the band that its mass is rough.", "HSE06": -0.311, "r²SCAN": -0.208, "LAK": -0.195}], "agreement": {"margin": 0.01, "all methods": {"on_each_member's_sign": {"agree": 3, "disagree": 0}, "on_each_pair's_order": {"agree": 3, "disagree": 0}}, "LAK against r²SCAN": {"on_each_member's_sign": {"agree": 3, "disagree": 0}, "on_each_pair's_order": {"agree": 3, "disagree": 0}, "mean_difference": 0.00767, "mean_absolute_difference_as_percent_of_the_mean_size": 6.7, "mean_absolute_difference_in_changes_between_members_as_percent_of_their_mean_size": 6.1}, "TASK against r²SCAN": {"on_each_member's_sign": {"agree": 2, "disagree": 0}, "on_each_pair's_order": {"agree": 1, "disagree": 0}, "mean_difference": -0.041, "mean_absolute_difference_as_percent_of_the_mean_size": 61.7, "mean_absolute_difference_in_changes_between_members_as_percent_of_their_mean_size": 37.2}, "HSE06 against r²SCAN": {"on_each_member's_sign": {"agree": 2, "disagree": 0}, "on_each_pair's_order": {"agree": 1, "disagree": 0}, "mean_difference": -0.076, "mean_absolute_difference_as_percent_of_the_mean_size": 51.4, "mean_absolute_difference_in_changes_between_members_as_percent_of_their_mean_size": 45.0}}}, {"quantity": "the Fermi level's depth into the conduction band, in eV", "methods_and_checks": ["Plane-wave PAW calculations in VASP 6.6.1 (our patched build) of ordered supercells with the undoped lattice, on r²SCAN's structures (with rVV10 in a layered host), with no spin–orbit coupling. Our own script unfolds their bands onto the host's. The rise of the absorption edge, or of the Fermi level over the valence edge, missed our check: for 10 donors in oxides and GaN, HSE06's was always above the measured one, by a median of 0.24 eV, or 82%, and the meta-GGAs' by 0.23 to 0.29 eV. It had the right order in 39 of the 41 pairs of one lab's samples that differ by over 0.05 eV. Between two shapes of cell, for 120 donors and acceptors in r²SCAN, the dopant's effect on the Fermi level differed by a median of 0.006 eV (2% of its depth), and for one in ten by over 0.04 eV (9%). Its effect on the mass differed by under 4% of the mass for nine in ten."], "members": [{"member": "1.39% of the Cd sites (2.8×10²⁰ cm⁻³)", "r²SCAN": 0.663, "TASK": 0.524, "LAK": 0.609}, {"member": "2.78% of the Cd sites (5.5×10²⁰ cm⁻³)", "note": "In TASK it mixes so much with the band that its mass is rough.", "HSE06": 0.934, "r²SCAN": 0.909, "TASK": 0.718, "LAK": 0.848}, {"member": "6.25% of the Cd sites (1.2×10²¹ cm⁻³)", "note": "In HSE06 it has a moment. In TASK its carriers are neither clearly free nor clearly bound. In HSE06, r²SCAN and LAK its effect on the Fermi level is uncertain. In TASK a band edge isn't well defined. In HSE06, r²SCAN and LAK it mixes so much with the band that its mass is rough.", "HSE06": 1.295, "r²SCAN": 1.251, "LAK": 1.185}], "agreement": {"margin": 0.03, "all methods": {"on_each_member's_sign": {"agree": 3, "disagree": 0}, "on_each_pair's_order": {"agree": 3, "disagree": 0}}, "LAK against r²SCAN": {"on_each_member's_sign": {"agree": 3, "disagree": 0}, "on_each_pair's_order": {"agree": 3, "disagree": 0}, "mean_difference": -0.0603, "mean_absolute_difference_as_percent_of_the_mean_size": 6.4, "mean_absolute_difference_in_changes_between_members_as_percent_of_their_mean_size": 2.0}, "TASK against r²SCAN": {"on_each_member's_sign": {"agree": 2, "disagree": 0}, "on_each_pair's_order": {"agree": 1, "disagree": 0}, "mean_difference": -0.165, "mean_absolute_difference_as_percent_of_the_mean_size": 21.0, "mean_absolute_difference_in_changes_between_members_as_percent_of_their_mean_size": 21.1}, "HSE06 against r²SCAN": {"on_each_member's_sign": {"agree": 2, "disagree": 0}, "on_each_pair's_order": {"agree": 1, "disagree": 0}, "mean_difference": 0.0345, "mean_absolute_difference_as_percent_of_the_mean_size": 3.2, "mean_absolute_difference_in_changes_between_members_as_percent_of_their_mean_size": 5.6}}}, {"quantity": "the electrons' optical mass, in free electron masses", "methods_and_checks": ["Plane-wave PAW calculations in VASP 6.6.1 (our patched build) of ordered supercells with the undoped lattice, on r²SCAN's structures (with rVV10 in a layered host), with no spin–orbit coupling. Our own script unfolds their bands onto the host's. The masses missed our check against measured plasma energies: for 10 pairs of host and dopant, HSE06's median error was 32%, and the meta-GGAs' 19 to 34%. In HSE06, Mo in In₂O₃ got no mass, and counts as a miss. P in Ge was within 1%, Sn in In₂O₃ about 10% too light, C in GaAs 45% too heavy, and Nb in SrTiO₃ 65% too light. Two labs' masses for Al in ZnO themselves differ by a factor of 1.8. Between two shapes of cell, for 120 donors and acceptors in r²SCAN, the dopant's effect on the Fermi level differed by a median of 0.006 eV (2% of its depth), and for one in ten by over 0.04 eV (9%). Its effect on the mass differed by under 4% of the mass for nine in ten."], "members": [{"member": "1.39% of the Cd sites (2.8×10²⁰ cm⁻³)", "r²SCAN": 0.312, "TASK": 0.372, "LAK": 0.325}, {"member": "2.78% of the Cd sites (5.5×10²⁰ cm⁻³)", "note": "In TASK it mixes so much with the band that its mass is rough.", "HSE06": 0.364, "r²SCAN": 0.391, "TASK": 0.458, "LAK": 0.398}, {"member": "6.25% of the Cd sites (1.2×10²¹ cm⁻³)", "note": "In HSE06 it has a moment. In TASK its carriers are neither clearly free nor clearly bound. In HSE06, r²SCAN and LAK its effect on the Fermi level is uncertain. In TASK a band edge isn't well defined. In HSE06, r²SCAN and LAK it mixes so much with the band that its mass is rough.", "HSE06": 0.498, "r²SCAN": 0.537, "LAK": 0.54}], "agreement": {"margin": 0.04, "all methods": {"on_each_member's_sign": {"agree": 3, "disagree": 0}, "on_each_pair's_order": {"agree": 3, "disagree": 0}}, "LAK against r²SCAN": {"on_each_member's_sign": {"agree": 3, "disagree": 0}, "on_each_pair's_order": {"agree": 3, "disagree": 0}, "mean_difference": 0.00767, "mean_absolute_difference_as_percent_of_the_mean_size": 1.9, "mean_absolute_difference_in_changes_between_members_as_percent_of_their_mean_size": 4.4}, "TASK against r²SCAN": {"on_each_member's_sign": {"agree": 2, "disagree": 0}, "on_each_pair's_order": {"agree": 1, "disagree": 0}, "mean_difference": 0.0635, "mean_absolute_difference_as_percent_of_the_mean_size": 18.1, "mean_absolute_difference_in_changes_between_members_as_percent_of_their_mean_size": 8.9}, "HSE06 against r²SCAN": {"on_each_member's_sign": {"agree": 2, "disagree": 0}, "on_each_pair's_order": {"agree": 1, "disagree": 0}, "mean_difference": -0.033, "mean_absolute_difference_as_percent_of_the_mean_size": 7.1, "mean_absolute_difference_in_changes_between_members_as_percent_of_their_mean_size": 8.2}}}, {"quantity": "the electrons' optical mass over that of the undoped host's rigid bands with as many, less one, in %", "methods_and_checks": ["Plane-wave PAW calculations in VASP 6.6.1 (our patched build) of ordered supercells with the undoped lattice, on r²SCAN's structures (with rVV10 in a layered host), with no spin–orbit coupling. Our own script unfolds their bands onto the host's. Between two shapes of cell, for 120 donors and acceptors in r²SCAN, the dopant's effect on the Fermi level differed by a median of 0.006 eV (2% of its depth), and for one in ten by over 0.04 eV (9%). Its effect on the mass differed by under 4% of the mass for nine in ten."], "members": [{"member": "1.39% of the Cd sites (2.8×10²⁰ cm⁻³)", "r²SCAN": 3.0, "TASK": 13.0, "LAK": 3.0}, {"member": "2.78% of the Cd sites (5.5×10²⁰ cm⁻³)", "note": "In TASK it mixes so much with the band that its mass is rough.", "HSE06": 2.0, "r²SCAN": 4.0, "TASK": 16.0, "LAK": 4.0}, {"member": "6.25% of the Cd sites (1.2×10²¹ cm⁻³)", "note": "In HSE06 it has a moment. In TASK its carriers are neither clearly free nor clearly bound. In HSE06, r²SCAN and LAK its effect on the Fermi level is uncertain. In TASK a band edge isn't well defined. In HSE06, r²SCAN and LAK it mixes so much with the band that its mass is rough.", "HSE06": 4.0, "r²SCAN": 6.0, "LAK": 6.0}], "agreement": {"margin": 8.0, "all methods": {"on_each_member's_sign": {"agree": 0, "disagree": 0, "too_close_to_tell": 3}, "on_each_pair's_order": {"agree": 0, "disagree": 0, "too_close_to_tell": 3}}, "LAK against r²SCAN": {"on_each_member's_sign": {"agree": 0, "disagree": 0, "too_close_to_tell": 3}, "on_each_pair's_order": {"agree": 0, "disagree": 0, "too_close_to_tell": 3}, "mean_difference": 0.0, "mean_absolute_difference_as_percent_of_the_mean_size": null, "mean_absolute_difference_in_changes_between_members_as_percent_of_their_mean_size": null}, "TASK against r²SCAN": {"on_each_member's_sign": {"agree": 0, "disagree": 0, "too_close_to_tell": 2}, "on_each_pair's_order": {"agree": 0, "disagree": 0, "too_close_to_tell": 1}, "mean_difference": 11.0, "mean_absolute_difference_as_percent_of_the_mean_size": null, "mean_absolute_difference_in_changes_between_members_as_percent_of_their_mean_size": null}, "HSE06 against r²SCAN": {"on_each_member's_sign": {"agree": 0, "disagree": 0, "too_close_to_tell": 2}, "on_each_pair's_order": {"agree": 0, "disagree": 0, "too_close_to_tell": 1}, "mean_difference": -2.0, "mean_absolute_difference_as_percent_of_the_mean_size": null, "mean_absolute_difference_in_changes_between_members_as_percent_of_their_mean_size": null}}}, {"quantity": "the rise of the vertical absorption edge with electrons, at the undoped lattice, in eV", "methods_and_checks": ["Plane-wave PAW calculations in VASP 6.6.1 (our patched build) of ordered supercells with the undoped lattice, on r²SCAN's structures (with rVV10 in a layered host), with no spin–orbit coupling. Our own script unfolds their bands onto the host's. None of these functionals has the carriers' dynamical screening, which narrows a real doped crystal's gap, and only the hybrid has part of their exchange. The rise of the absorption edge, or of the Fermi level over the valence edge, missed our check: for 10 donors in oxides and GaN, HSE06's was always above the measured one, by a median of 0.24 eV, or 82%, and the meta-GGAs' by 0.23 to 0.29 eV. It had the right order in 39 of the 41 pairs of one lab's samples that differ by over 0.05 eV."], "members": [{"member": "1.39% of the Cd sites (2.8×10²⁰ cm⁻³)", "r²SCAN": 0.715, "TASK": 0.543, "LAK": 0.661}, {"member": "2.78% of the Cd sites (5.5×10²⁰ cm⁻³)", "note": "In TASK it mixes so much with the band that its mass is rough.", "HSE06": 0.96, "r²SCAN": 0.976, "TASK": 0.737, "LAK": 0.918}, {"member": "6.25% of the Cd sites (1.2×10²¹ cm⁻³)", "note": "In HSE06 it has a moment. In TASK its carriers are neither clearly free nor clearly bound. In HSE06, r²SCAN and LAK its effect on the Fermi level is uncertain. In TASK a band edge isn't well defined. In HSE06, r²SCAN and LAK it mixes so much with the band that its mass is rough.", "HSE06": 1.155, "r²SCAN": 1.301, "LAK": 1.252}], "agreement": {"margin": 0.03, "all methods": {"on_each_member's_sign": {"agree": 3, "disagree": 0}, "on_each_pair's_order": {"agree": 3, "disagree": 0}}, "LAK against r²SCAN": {"on_each_member's_sign": {"agree": 3, "disagree": 0}, "on_each_pair's_order": {"agree": 3, "disagree": 0}, "mean_difference": -0.0537, "mean_absolute_difference_as_percent_of_the_mean_size": 5.4, "mean_absolute_difference_in_changes_between_members_as_percent_of_their_mean_size": 1.5}, "TASK against r²SCAN": {"on_each_member's_sign": {"agree": 2, "disagree": 0}, "on_each_pair's_order": {"agree": 1, "disagree": 0}, "mean_difference": -0.205, "mean_absolute_difference_as_percent_of_the_mean_size": 24.3, "mean_absolute_difference_in_changes_between_members_as_percent_of_their_mean_size": 25.7}, "HSE06 against r²SCAN": {"on_each_member's_sign": {"agree": 2, "disagree": 0}, "on_each_pair's_order": {"agree": 1, "disagree": 0}, "mean_difference": -0.081, "mean_absolute_difference_as_percent_of_the_mean_size": 7.1, "mean_absolute_difference_in_changes_between_members_as_percent_of_their_mean_size": 40.0}}}, {"quantity": "the lattice's mean linear strain over the dopants' density, in Å³", "methods_and_checks": ["r²SCAN in VASP 6.6.1 (our patched build): the stress of an ordered supercell, relaxed at the undoped lattice, over the host's stiffness. Against measured lattices, for 17 dopants in Si, Ge, diamond, GaAs, GaSb and two oxides, the median error in the strain over the dopants' density was 0.25 Å³, or 9%, with every sign right, which passed our check. In those oxides, Nb's in SrTiO₃ was 1% too large, and Sn's in In₂O₃ 37% too small. It has no layered host."], "members": [{"member": "1.39% of the Cd sites (2.8×10²⁰ cm⁻³)", "r²SCAN": 3.13}, {"member": "2.78% of the Cd sites (5.5×10²⁰ cm⁻³)", "note": "In TASK it mixes so much with the band that its mass is rough.", "r²SCAN": 3.06}, {"member": "6.25% of the Cd sites (1.2×10²¹ cm⁻³)", "note": "In HSE06 it has a moment. In TASK its carriers are neither clearly free nor clearly bound. In HSE06, r²SCAN and LAK its effect on the Fermi level is uncertain. In TASK a band edge isn't well defined. In HSE06, r²SCAN and LAK it mixes so much with the band that its mass is rough.", "r²SCAN": 2.93}]}]}